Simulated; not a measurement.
{"material": "amorphous Si₀.₉Ca₀.₁O₁.₉ on 4H-SiC", "family": "amorphous insulators on GaN and silicon carbide", "design": {"channel": "4H-SiC", "host": "Si", "guest": "Ca", "share": 0.1, "nitrogen": 0}, "what": "one cell of amorphous Si₀.₉Ca₀.₁O₁.₉", "formula": "Ca4O76Si36", "method": "Quenched from the melt with the learned potential PET-MAD, which also gave the vibrations, and relaxed with its cell in r²SCAN (our DFT code). The gap with vibrations is from one snapshot, so its difference from the gap at rest is noisy. A gap is at Γ. It passes over one filled level for every 20 anions, and up to as many empty ones that are spread over fewer than ten atoms. The optical permittivity is from r²SCAN in VASP.", "check_against_measurements": {"summary": "Barriers for holes were compared with 18 photoemission values from three groups, mostly of simple oxides on GaN. A change of insulator within one group's values was 0.63 eV off, against 1.03 eV for predicting no change, but among the metal oxides alone it was hardly better than predicting no change. Barriers for electrons failed the same check (1.6 eV off, no better than no change), and oxynitrides, the interface's own dipole and the other properties are unchecked.", "properties": {"barrier for holes": {"bar": "missed, with an error in a change of 0.63 eV, where 0.5 was allowed and predicting no change gives 1.03", "least_change_taken_as_resolved": "0.65 eV"}}, "failed": {"barrier for electrons": "an error in a change of 1.63 eV, against a bar of 0.50 and 1.60 for predicting no change"}}, "known_limit": "Against 12 measured cases on GaN and SiC, ten of this method's conduction edges were within about 0.8 eV, as often high as low. MgO's was about 3 eV too low, and that of an oxide of Al and Ti 1.5 eV too high. So a change in the barrier for electrons between insulators was no better than predicting none.", "caveats": ["By our own rule, a cell is partly crystallised if its cations' strongest Bragg peak is over half a perfect crystal's. Glassy ones have 0.15 to 0.4 of it, and some lie between.", "The hybrid's gaps of these glasses can miss those of real films by about 2 eV either way. Silica's is 9.9 eV against a measured 8.9 (Afanas'ev and Stesmans, 2000), and MgO's barriers on GaN are 2.3 eV for holes and 0.1 for electrons, against a measured 1.2 and 2.8 (Supardan and colleagues, 2019)."], "quench_ps": 13.8, "partly_crystallised": false, "density_g_cm3": 2.372, "optical_permittivity_zz": 2.238, "gap_ev": {"r2scan": 5.233, "hse06": 6.334, "dielectric_dependent_pbe0": 9.074, "dielectric_dependent_pbe0_with_vibrations": 8.731}, "cations": {"Ca": {"anions_around": 5.75, "median_bond_angstrom": 2.496}, "Si": {"anions_around": 4.0, "median_bond_angstrom": 1.62}}, "largest_force_left_ev_angstrom": 0.025, "structure_from_learned_potential": {"lattice_angstrom": [[11.918, 0.0, 0.0], [0.0, 11.918, 0.0], [0.0, 0.0, 11.918]], "sites_fractional": [["O", 0.4122, 0.4099, 0.9243], ["O", 0.0987, 0.5848, 0.7667], ["O", 0.4558, 0.4174, 0.5466], ["O", 0.46, 0.4221, 0.3358], ["Si", 0.4495, 0.1094, 0.4279], ["O", 0.3031, 0.5471, 0.4419], ["O", 0.2662, 0.9358, 0.8983], ["Si", 0.0997, 0.2693, 0.479], ["Si", 0.1825, 0.1653, 0.0387], ["Si", 0.8465, 0.6315, 0.3548], ["O", 0.908, 0.9835, 0.9508], ["Si", 0.6159, 0.8524, 0.9262], ["Si", 0.1231, 0.8795, 0.2949], ["O", 0.1906, 0.6215, 0.1675], ["Si", 0.7864, 0.3077, 0.6908], ["O", 0.468, 0.5701, 0.1724], ["Si", 0.9487, 0.333, 0.8664], ["Si", 0.8801, 0.6757, 0.0908], ["Si", 0.9924, 0.0753, 0.8946], ["Si", 0.6013, 0.7148, 0.4236], ["O", 0.0419, 0.3701, 0.7743], ["O", 0.8052, 0.9858, 0.6827], ["O", 0.0865, 0.2351, 0.1061], ["O", 0.6628, 0.8728, 0.7963], ["Si", 0.0599, 0.7021, 0.4604], ["Si", 0.1357, 0.4604, 0.7342], ["O", 0.4943, 0.3567, 0.1198], ["O", 0.6561, 0.9799, 0.273], ["O", 0.8685, 0.6291, 0.2196], ["O", 0.4714, 0.1765, 0.7556], ["O", 0.1102, 0.7999, 0.7949], ["Ca", 0.3297, 0.3009, 0.6318], ["O", 0.991, 0.3497, 0.5161], ["O", 0.35, 0.1258, 0.3332], ["O", 0.8535, 0.8078, 0.0839], ["O", 0.0855, 0.8185, 0.1787], ["Si", 0.431, 0.5025, 0.4461], ["Si", 0.594, 0.2113, 0.8116], ["O", 0.1753, 0.3649, 0.411], ["O", 0.3989, 0.1182, 0.5597], ["O", 0.4014, 0.9657, 0.7255], ["O", 0.6667, 0.0961, 0.8305], ["O", 0.1396, 0.7851, 0.39], ["O", 0.6172, 0.7215, 0.9601], ["O", 0.5505, 0.1919, 0.4183], ["Si", 0.1199, 0.7144, 0.0991], ["O", 0.8642, 0.5119, 0.4162], ["O", 0.7207, 0.1901, 0.2252], ["O", 0.0443, 0.1775, 0.3925], ["O", 0.2953, 0.4239, 0.1953], ["O", 0.1695, 0.2234, 0.5806], ["O", 0.4433, 0.9692, 0.2068], ["Si", 0.5275, 0.3867, 0.9917], ["Si", 0.8247, 0.9349, 0.047], ["O", 0.6548, 0.2805, 0.7111], ["O", 0.7132, 0.6603, 0.3561], ["Si", 0.5341, 0.9277, 0.3033], ["O", 0.3366, 0.7684, 0.8178], ["O", 0.0276, 0.9648, 0.3368], ["O", 0.2489, 0.4077, 0.7938], ["O", 0.8421, 0.0699, 0.3646], ["Ca", 0.6139, 0.3514, 0.4408], ["Si", 0.0041, 0.3436, 0.1106], ["O", 0.7856, 0.6055, 0.0222], ["Ca", 0.6463, 0.5789, 0.1821], ["O", 0.9139, 0.7132, 0.7319], ["O", 0.2701, 0.1021, 0.1223], ["O", 0.195, 0.7511, 0.995], ["O", 0.0837, 0.7216, 0.5907], ["O", 0.8594, 0.196, 0.6615], ["O", 0.5915, 0.026, 0.6417], ["O", 0.1109, 0.0788, 0.9605], ["O", 0.4866, 0.9779, 0.42], ["O", 0.5189, 0.606, 0.4388], ["Si", 0.7602, 0.064, 0.2564], ["Si", 0.1849, 0.4872, 0.4691], ["Si", 0.3838, 0.8966, 0.8399], ["Si", 0.3254, 0.0379, 0.2304], ["O", 0.0009, 0.048, 0.7612], ["O", 0.7009, 0.5892, 0.8012], ["Si", 0.2799, 0.3836, 0.9256], ["Si", 0.9117, 0.0689, 0.6608], ["O", 0.0734, 0.4406, 0.174], ["Si", 0.4299, 0.4482, 0.2037], ["O", 0.5483, 0.7936, 0.3223], ["Si", 0.6804, 0.6003, 0.9286], ["O", 0.2092, 0.4705, 0.0013], ["O", 0.252, 0.2543, 0.9598], ["O", 0.0063, 0.6571, 0.049], ["Si", 0.7782, 0.3106, 0.2522], ["Si", 0.4649, 0.068, 0.6671], ["O", 0.8314, 0.3642, 0.8052], ["Si", 0.1941, 0.4899, 0.1368], ["O", 0.9285, 0.7184, 0.4195], ["O", 0.8139, 0.3016, 0.3871], ["O", 0.6944, 0.4133, 0.2504], ["O", 0.8347, 0.0172, 0.1525], ["O", 0.6949, 0.9281, 0.0052], ["O", 0.97, 0.3915, 0.9863], ["O", 0.238, 0.9444, 0.2732], ["Si", 0.0434, 0.7049, 0.7214], ["O", 0.4904, 0.9032, 0.9229], ["O", 0.5849, 0.2803, 0.9266], ["O", 0.8912, 0.3191, 0.1783], ["Si", 0.6832, 0.996, 0.7373], ["Si", 0.9705, 0.0639, 0.4082], ["Ca", 0.7427, 0.7225, 0.6823], ["O", 0.7849, 0.3893, 0.5803], ["O", 0.0889, 0.5725, 0.4297], ["O", 0.6409, 0.7687, 0.5357], ["Si", 0.8719, 0.3897, 0.4725], ["O", 0.9409, 0.201, 0.8978], ["O", 0.6096, 0.4962, 0.9876], ["O", 0.18, 0.462, 0.6051], ["O", 0.966, 0.0374, 0.542], ["Si", 0.2156, 0.808, 0.8761]]}, "structure_after_r2scan": {"lattice_angstrom": [[12.108, -0.092, -0.137], [-0.092, 11.692, 0.13], [-0.137, 0.13, 11.807]], "sites_fractional": [["O", 0.4164, 0.3963, 0.9235], ["O", 0.1071, 0.5894, 0.7764], ["O", 0.4507, 0.4142, 0.5483], ["O", 0.4604, 0.4253, 0.3359], ["Si", 0.4555, 0.1125, 0.4261], ["O", 0.305, 0.5523, 0.4374], ["O", 0.2768, 0.9495, 0.8859], ["Si", 0.0936, 0.2788, 0.4775], ["Si", 0.1755, 0.162, 0.0392], ["Si", 0.8436, 0.6342, 0.35], ["O", 0.9009, 0.9827, 0.945], ["Si", 0.6173, 0.8395, 0.923], ["Si", 0.1193, 0.8871, 0.3104], ["O", 0.2045, 0.6246, 0.1604], ["Si", 0.7825, 0.306, 0.692], ["O", 0.471, 0.5675, 0.16], ["Si", 0.9536, 0.3367, 0.8624], ["Si", 0.8849, 0.6695, 0.085], ["Si", 0.9895, 0.0732, 0.8919], ["Si", 0.6073, 0.7137, 0.4222], ["O", 0.0466, 0.3724, 0.7713], ["O", 0.8061, 0.9749, 0.68], ["O", 0.0809, 0.2309, 0.1046], ["O", 0.664, 0.8605, 0.7932], ["Si", 0.0456, 0.7143, 0.4729], ["Si", 0.1405, 0.4658, 0.7349], ["O", 0.4959, 0.3473, 0.1242], ["O", 0.6495, 0.9867, 0.2625], ["O", 0.8659, 0.624, 0.2157], ["O", 0.4767, 0.1586, 0.7598], ["O", 0.1068, 0.8103, 0.801], ["Ca", 0.3294, 0.2951, 0.6338], ["O", 0.9864, 0.3515, 0.5241], ["O", 0.3554, 0.1293, 0.3313], ["O", 0.8572, 0.8034, 0.0803], ["O", 0.0821, 0.8042, 0.2075], ["Si", 0.4296, 0.5033, 0.4465], ["Si", 0.5972, 0.1989, 0.8162], ["O", 0.1612, 0.3807, 0.4072], ["O", 0.4048, 0.1155, 0.5578], ["O", 0.4112, 0.9431, 0.714], ["O", 0.6744, 0.0854, 0.8297], ["O", 0.1283, 0.8128, 0.4269], ["O", 0.6221, 0.7063, 0.9617], ["O", 0.5557, 0.1971, 0.4179], ["Si", 0.1208, 0.72, 0.1103], ["O", 0.8656, 0.5174, 0.4215], ["O", 0.7243, 0.1973, 0.2123], ["O", 0.0343, 0.1902, 0.3886], ["O", 0.3008, 0.419, 0.1917], ["O", 0.1698, 0.2277, 0.5744], ["O", 0.4357, 0.9669, 0.2061], ["Si", 0.5304, 0.3728, 0.9943], ["Si", 0.8222, 0.9313, 0.0433], ["O", 0.6542, 0.2795, 0.7193], ["O", 0.712, 0.6596, 0.3491], ["Si", 0.5327, 0.9299, 0.2996], ["O", 0.3224, 0.7616, 0.8355], ["O", 0.0247, 0.9792, 0.3277], ["O", 0.2531, 0.4083, 0.7906], ["O", 0.8369, 0.0715, 0.3588], ["Ca", 0.617, 0.3621, 0.4359], ["Si", 0.0073, 0.3461, 0.1092], ["O", 0.7951, 0.5959, 0.0114], ["Ca", 0.6455, 0.59, 0.1692], ["O", 0.9118, 0.7034, 0.7823], ["O", 0.2635, 0.0999, 0.1244], ["O", 0.1815, 0.7924, 0.0132], ["O", 0.0393, 0.7206, 0.6067], ["O", 0.8495, 0.1917, 0.6612], ["O", 0.5959, 0.0214, 0.6373], ["O", 0.1062, 0.0701, 0.9618], ["O", 0.4921, 0.9792, 0.4181], ["O", 0.5229, 0.6049, 0.4425], ["Si", 0.7569, 0.0676, 0.2473], ["Si", 0.1842, 0.5013, 0.4682], ["Si", 0.3853, 0.887, 0.8368], ["Si", 0.3229, 0.0373, 0.2335], ["O", 0.9985, 0.0479, 0.7578], ["O", 0.6942, 0.5808, 0.7921], ["Si", 0.2841, 0.3813, 0.9238], ["Si", 0.9074, 0.0665, 0.6571], ["O", 0.0846, 0.4413, 0.1689], ["Si", 0.4336, 0.4445, 0.2002], ["O", 0.5502, 0.794, 0.3204], ["Si", 0.6857, 0.5869, 0.9221], ["O", 0.2197, 0.4741, 0.9952], ["O", 0.2441, 0.2523, 0.9585], ["O", 0.0124, 0.6558, 0.0551], ["Si", 0.7814, 0.3186, 0.2466], ["Si", 0.4704, 0.0561, 0.6639], ["O", 0.8372, 0.3683, 0.8002], ["Si", 0.2037, 0.4906, 0.1311], ["O", 0.9225, 0.7281, 0.4121], ["O", 0.8138, 0.3043, 0.3841], ["O", 0.6983, 0.4219, 0.2442], ["O", 0.8297, 0.0158, 0.1476], ["O", 0.6933, 0.9179, 0.004], ["O", 0.975, 0.396, 0.9825], ["O", 0.2363, 0.9447, 0.2843], ["Si", 0.0345, 0.7052, 0.7451], ["O", 0.4936, 0.8882, 0.9188], ["O", 0.5843, 0.2622, 0.9343], ["O", 0.8958, 0.3304, 0.1785], ["Si", 0.6868, 0.9871, 0.734], ["Si", 0.9643, 0.0716, 0.4026], ["Ca", 0.7583, 0.7178, 0.6831], ["O", 0.7797, 0.3879, 0.5779], ["O", 0.0916, 0.5928, 0.4331], ["O", 0.6559, 0.7665, 0.5328], ["Si", 0.8696, 0.3901, 0.4746], ["O", 0.9443, 0.2021, 0.8949], ["O", 0.6167, 0.4812, 0.9855], ["O", 0.1796, 0.4742, 0.6046], ["O", 0.9604, 0.0406, 0.5377], ["Si", 0.2106, 0.8239, 0.8851]]}, "run_times": ["r²SCAN and HSE06 on the channel's crystal in our DFT code (8 atoms): 8 s on 16 vCPUs (Intel Xeon).", "melt, quench and vibrations of the glass with PET-MAD, 6 runs (116 atoms): 1,632 to 4,626 s each on 4 vCPUs (AMD EPYC, Intel Xeon).", "r²SCAN relaxation of the glass in our DFT code, 6 runs (116 atoms): 121 to 606 s each on 16 vCPUs (AMD EPYC, Intel Xeon).", "levels of the glass in our DFT code, once with HSE06 and twice with dielectric-dependent PBE0, 6 runs (116 atoms): 192 to 542 s each on 16 vCPUs (AMD EPYC, Intel Xeon).", "melt and quench of the insulator on the channel with PET-MAD, 10 runs (290 atoms): 1,148 to 2,183 s each on 16 vCPUs (AMD EPYC, Intel Xeon).", "r²SCAN relaxation of the stack in our DFT code, 10 runs (386 atoms): 177 to 336 s each on 16 vCPUs (AMD EPYC, Intel Xeon)."]}